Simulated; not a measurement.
{"formula": "CsScGeSe3", "space_group": "P2_1/m", "property": "relaxed structure and formation energy", "method": {"name": "r²SCAN+rVV10", "program": "dft"}, "notes": ["A learned potential took the relaxation's first steps, and DFT finished it. No distortion of lower symmetry was looked for, except any that an order of spins or orbitals brings, so the crystal may be unstable against one.", "The hull is built from a list of measured and predicted phases of these elements, in the same method. Most of those were relaxed by a learned potential and then loosely by DFT, which in a few left the potential's cell as it was.", "In our tests the cohesive energies of 22 transition metals missed by 0.4 eV per atom on average, and a compound carries its elements' errors in proportion.", "A label such as Se1 counts that element's sites, in the structure's order.", "The formation energy is relative to bcc Cs, hcp Sc (ferromagnetic in r²SCAN+rVV10, unlike the real metal; the moments lower that metal by about 40 meV per Sc atom), diamond Ge and trigonal Se.", "Our list of phases has no other structure of this formula, so none was compared.", "The gap in r²SCAN+rVV10 is typically 20 to 30% too narrow, by our tests."], "values": {"formation_energy_eV_per_atom": -1.366, "energy_above_hull_meV_per_atom": 11, "cohesive_energy_eV_per_atom": 4.23, "band_gap_eV": 1.21, "gap_is_direct": false, "least_direct_gap_eV": 1.25, "density_g_per_cm3": 4.53, "volume_Å3_per_atom": 29.75, "magnetic_order": "none", "dimensions_of_bonding": 3, "is_polar": false, "nearest_neighbours_Å": {"Ge–Se": 2.43, "Sc–Se": 2.66, "Cs–Se": 3.56}, "neighbours": {"Cs": "7 Se at 3.56 to 3.79 Å and 1 Ge at 3.64 Å", "Sc": "6 Se at 2.66 to 2.76 Å [ScSe₆ octahedron]", "Ge": "3 Se (1 at 2.43 and 2 at 2.61 Å) and 2 Ge at 2.90 Å [GeSe₃, with angles of 97 and 98°]", "Se1": "1 Ge at 2.43 Å, 2 Sc at 2.75 Å and 2 Cs at 3.65 Å", "Se2": "3 Sc (1 at 2.66 and 2 at 2.69 Å) and 2 Cs at 3.56 Å", "Se3": "2 Ge at 2.61 Å, 1 Sc at 2.76 Å and 3 Cs (1 at 3.67 and 2 at 3.79 Å)"}, "shortest_distances_of_other_pairs_Å": {"Sc–Ge": 3.64, "Sc–Sc": 3.77, "Cs–Cs": 3.91}, "lowest_mixture_of_other_formulas": [{"formula": "CsSc3Se5", "space_group": "Pnma", "share_of_atoms": 0.5, "formation_energy_eV_per_atom": -1.97, "structure_is_by_analogy": true}, {"formula": "CsGeSe2", "space_group": "Pnma", "share_of_atoms": 0.444, "formation_energy_eV_per_atom": -0.883, "structure_is_from": "Alexandria"}, {"formula": "Ge", "share_of_atoms": 0.056}], "energy_above_that_mixture_meV_per_atom": 11}, "structure": {"cell": {"a": 8.997, "b": 3.91, "c": 11.1, "beta": 113.91}, "sites": [["Cs", "2e", 0.2234, 0.25, 0.2698], ["Sc", "2e", 0.626, 0.25, 0.1526], ["Ge", "2e", 0.1278, 0.25, 0.559], ["Se", "2e", 0.1396, 0.25, 0.782], ["Se", "2e", 0.5976, 0.25, 0.9046], ["Se", "2e", 0.6695, 0.25, 0.4136]], "relaxed_in": "r²SCAN+rVV10", "before_relaxation": {"source": "a calculated one from the Open Quantum Materials Database", "space_group": "P2_1/m", "cell": {"a": 9.142, "b": 3.967, "c": 11.22, "beta": 113.34}, "sites": [["Cs", "2e", 0.2256, 0.25, 0.2706], ["Sc", "2e", 0.6276, 0.25, 0.1505], ["Ge", "2e", 0.129, 0.25, 0.5637], ["Se", "2e", 0.1407, 0.25, 0.7878], ["Se", "2e", 0.5918, 0.25, 0.9013], ["Se", "2e", 0.6709, 0.25, 0.4104]]}}, "notes_on_the_results": {"notes": ["Through its 6 Se, Sc shares edges with 4 Sc and 2 Ge. Through its 3 Se, Ge shares edges with 2 Sc, and corners with 2 Ge (Ge–Se–Ge 97°). That count leaves out Cs.", "No moments survive from a start with parallel spins.", "The band gap is indirect, from a point near k = (0, 0.08, 0) to Γ. At their nearest, the two edges' k-points lie 0.12 Å⁻¹ apart. The least direct gap lies at Γ. Here k is in the reciprocal axes of the conventional cell."], "on_the_method": {"known_error": "On compounds with a large volume per atom in our tests, it missed measured formation enthalpies by 0.06 eV per atom and volumes by 1.7% on average. Its competing phases and elements may have used any of our builds. Put on one zero, their energies agreed within 0.13 meV per atom in nine of ten, but about one magnetic run in fifty ended in another state."}}, "run_times": {"relaxation_and_ground_state": ["The learned potential PET-MAD, first guess at the structure, which DFT may not use (12 atoms): 16 s on 4 vCPUs (AMD EPYC).", "r²SCAN+rVV10 single point (12 atoms, 30 k-points, spin-polarised): 11 s on 4 vCPUs (AMD EPYC).", "r²SCAN+rVV10 single point (12 atoms, 120 k-points): 6 s on 16 vCPUs (AMD EPYC).", "r²SCAN+rVV10 relaxation (12 atoms, 30 k-points, 7 steps): 13 s on 16 vCPUs (AMD EPYC).", "r²SCAN+rVV10 single point with band energies (12 atoms, 30 k-points, bands at 68 k-points): 12 s on 16 vCPUs (AMD EPYC).", "r²SCAN+rVV10 single point with band energies, 3 runs (12 atoms, 30 k-points): from 14 s to 17 s (both of those: bands at 15 k-points) on 4 vCPUs (AMD EPYC), summing to 48 s.", "Together these used 13 vCPU-minutes."]}}